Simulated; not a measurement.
{"formula": "Fe2VAl", "space_group": "P4/mmm", "property": "relaxed structure and formation energy", "method": {"name": "r²SCAN", "program": "dft", "known_error": "On magnetic metals in our tests, it missed measured formation enthalpies by 0.08 eV per atom and volumes by 2% on average. Its competing phases and elements may have used any of our builds. Put on one zero, their energies agreed within 0.13 meV per atom in nine of ten, but about one magnetic run in fifty ended in another state."}, "notes": ["A learned potential took the relaxation's first steps, and DFT finished it. No distortion of lower symmetry was looked for, except any that an order of spins or orbitals brings, so the crystal may be unstable against one.", "The hull is built from a list of measured and predicted phases of these elements, in the same method. Most of those were relaxed by a learned potential and then loosely by DFT, which in a few left the potential's cell as it was.", "In our tests the cohesive energies of 22 transition metals missed by 0.4 eV per atom on average, and a compound carries its elements' errors in proportion.", "The states at the Fermi level are averaged over about 0.1 eV.", "r²SCAN puts the magnetic metals Cr, Fe and Co too low in energy beside many of their compounds, so one that has been made can seem unstable, most of all where that element is among its competing phases. In our tests, the formation energies of CoSb, Co₂P, Zr₂Co, HfCo₂, FeGe, FeSi and Cr₃Si lay about 0.1 to 0.2 eV per atom above measured ones, but those of Pt's alloys with Cr or Fe (CrPt₃, FePt, FePt₃ and Fe₃Pt) lay about as far below."], "caution": "Some of these results are doubtful; see the notes after them.", "structure": {"cell": {"a": 2.838, "c": 5.663}, "sites": [["Fe", "2g", 0, 0, 0.2389], ["V", "1c", 0.5, 0.5, 0], ["Al", "1d", 0.5, 0.5, 0.5]], "relaxed_in": "r²SCAN", "before_relaxation": {"source": "a calculated one from the Open Quantum Materials Database", "space_group": "P4/mmm", "cell": {"a": 2.848, "c": 5.686}, "sites": [["Fe", "2g", 0, 0, 0.2387], ["V", "1c", 0.5, 0.5, 0], ["Al", "1d", 0.5, 0.5, 0.5]]}}, "values": {"formation_energy_eV_per_atom": -0.2, "energy_above_hull_meV_per_atom": 64, "cohesive_energy_eV_per_atom": 4.6, "band_gap_eV": 0.0, "states_at_fermi_level_per_eV_per_atom": 0.28, "unenhanced_sommerfeld_coefficient_mJ_per_K2_per_mol_of_atoms": 0.65, "density_g_per_cm3": 6.9, "volume_Å3_per_atom": 11.41, "magnetic_order": "antiferromagnetic", "kind_of_order_is_decided_in_this_method": false, "net_moment_μB_per_formula_unit": 0.0, "dimensions_of_bonding": 3, "is_polar": false, "nearest_neighbours_Å": {"Fe–V": 2.42, "Fe–Al": 2.49}, "neighbours": {"Fe": "4 V at 2.42 Å, 4 Al at 2.49 Å and 5 Fe (1 at 2.71 and 4 at 2.84 Å)", "V": "8 Fe at 2.42 Å, 2 Al at 2.83 Å and 4 V at 2.84 Å", "Al": "8 Fe at 2.49 Å, 2 V at 2.83 Å and 4 Al at 2.84 Å"}, "lowest_mixture_of_other_formulas": [{"formula": "Fe2Al", "space_group": "P-3m1", "share_of_atoms": 0.562, "formation_energy_eV_per_atom": -0.227, "structure_is_from": "Alexandria"}, {"formula": "V3Al", "space_group": "Fm-3m", "share_of_atoms": 0.25, "formation_energy_eV_per_atom": -0.278, "structure_is_from": "our own calculations"}, {"formula": "VFe2", "space_group": "I4/mmm", "share_of_atoms": 0.188, "formation_energy_eV_per_atom": -0.127, "structure_is_by_analogy": true}], "energy_above_that_mixture_meV_per_atom": 21}, "notes_on_the_results": {"notes": ["The formation energy is relative to ferromagnetic bcc Fe, bcc V and fcc Al.", "The crystal lies 64 meV per atom above another structure of this formula, one from the Materials Project in space group Fm-3m. That structure has a formation energy of −0.264 eV per atom and 11.3 Å³ per atom, and is listed with 4 atoms in its primitive cell. On its own mesh of k-points, that structure's gap is 0.2 eV in r²SCAN (a full calculation, which looks between those k-points, may find it up to 1 eV narrower, or closed). The Materials Project or the COD lists a sample in that space group.", "The magnetic order is undecided, since the lowest states are too close to rank with confidence. DFT often gives a metal weak moments that the real one lacks, so this one's may not be real.", "It has no gap, as the valence and conduction bands overlap, by at least 0.49 eV."]}, "run_times": {"relaxation_and_ground_state": ["The learned potential PET-OMat, first guess at the structure, which DFT may not use (4 atoms): 8 s on 4 vCPUs (AMD EPYC).", "r²SCAN single point, 22 runs: from 4 s (4 atoms, 800 k-points, light settings) to 23 s (8 atoms, 400 k-points, spin-polarised, light settings) on 4 vCPUs, summing to 4.0 min.", "r²SCAN single point (8 atoms, 2,304 k-points, spin-polarised): 11 s on 16 vCPUs (AMD EPYC).", "r²SCAN relaxation, 2 runs (4 atoms, 810 k-points): 6 s (2 steps) and 11 s (6 steps) on 4 vCPUs (AMD EPYC).", "r²SCAN relaxation, 6 runs: from 11 s (4 atoms, 4,624 k-points, 5 steps) to 15 s (8 atoms, 392 k-points, spin-polarised, 9 steps) on 16 vCPUs (AMD EPYC), summing to 80 s.", "r²SCAN single point (4 atoms, 576 k-points, spin-polarised, light settings): 14 s on 4 vCPUs (AMD EPYC).", "r²SCAN single point with band energies, 3 runs (8 atoms, 2,304 k-points, spin-polarised): from 18 s (bands at 717 k-points) to 29 s (bands at 187 k-points) on 16 vCPUs, summing to 75 s.", "Together these used 63 vCPU-minutes."]}}